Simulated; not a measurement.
{"defect": "Ti in place of Si", "passivant": "H", "place": "3.1 Å into the Si from interface 1, Si(001) under Si₄O₅N₂", "stack": "Si₄O₅N₂ on Si(001)", "series": ["H beside an impurity on one Si site of Si (at Si94) in a stack of Si₄O₅N₂ on Si(001), by the impurity"], "model": "The clean cell has 236 atoms and is 11.5 × 11.5 Å in the plane. It repeats 18 Å of Si and 11 Å of amorphous Si₄O₅N₂, with no vacuum. In the plane the Si has r²SCAN's lattice constant (a = 5.444 Å). The film is one small, fully bonded network of about 2.4 g/cm³, which stands in for the glass. The channel's atoms with one, two and three bonds to O or N number 4, 4 and 1 at interface 1, and 4, 5 and 3 at interface 2. The cell is one of 48 networks that were annealed by switching bonds under a model of springs, with six H atoms on chosen sorts of site. The learned potential PET-MAD relaxed the lowest, and r²SCAN chose among eight for a low energy, a clean gap, a small field in the channel and a usual density. The cell was aged until 47 anneals and pushes with PET-MAD proposed nothing that r²SCAN put 0.01 eV lower. r²SCAN then relaxed its atoms and its period. A real interface has many local structures, and this is only one.", "method": "Plane-wave PAW DFT in our DFT code, with waves that fade out about a cutoff of 510 eV and end at 561, the one k-point (¼, ¼, ¼) and 0.01 eV of Gaussian smearing. The meta-GGA r²SCAN and the screened hybrid HSE06 each relaxed all the atoms, at a fixed lattice. The learned potential PET-MAD, which knows no charge, relaxed 46 starts of the bare defect and 76 with the passivant, and proposed their forms. Rough neutral single points, and then the relaxed states' orbitals, suggested which charges could be stable with the Fermi level between about -0.3 and 1.4 eV on HSE06's scale below. No charge past ±4 was tried, nor past ±2 in a cell that differs from the clean one only by an O atom or an added H. r²SCAN relaxed the likeliest forms, and any that were built by rule, with the charge +2, +1, 0, −1, −2, −3 or −4 when bare and +3, +2, +1, 0, −1, −2, −3 or −4 with the passivant. In each charge that the bare defect or the passivated one held, it also relaxed any new form among the lowest two that another learned potential found from those forms and 32 or more distortions. For the bare and the passivated defect that search had two rounds, whose starts and forms are counted together, repeats included. The second had more and other distortions, and handed up to twice as many forms to r²SCAN. HSE06 relaxed the lowest of them, and further starts. Each charge's lowest state was then solved again with a free spin and a search for lower electronic states. A charge counts only if it stays at the defect, and its periodic images are removed by this study's own solution of Komsa and Pasquarello's model for layered dielectrics. The single points are only of the charges that HSE06 holds. So small a cell can't show a shallow level. A layer's band edges are calculated apart, in the same functional on a k-mesh, and lined up by the potential at its inner atoms. They are the bulk material's, and lack a thin layer's confinement, though a monolayer's are those of the lone sheet. A crystal's have r²SCAN's shift from spin–orbit coupling, which nothing else has, and a glass's lie in the tails of its bands. No energy has vibrations or temperature.", "known_errors": "Against 10 measured activation energies of H₂'s reaction with dangling bonds and of the H's loss, with zero-point terms, HSE06 was 0.35 eV off on average (16% of their size). That missed our marks, but beat predicting no change between like cases. The others' mean misses were: HISS 0.36 eV (17%), r²SCAN 0.39 eV (18%). At the Si and Ge of a channel, its barriers counted from H₂ in the gas were on average 0.33 eV too low (21%), and its energies to free an H atom 0.48 eV too high (18%). Some of the measured barriers count from H₂ dissolved in the oxide, which could move that first error by 0.1 eV (6%) either way. Those are all in Si, SiGe, SiC or SiO₂, and no other material's, passivant's or step's energy was checked. r²SCAN's anharmonic X–H stretches were on average 2.6% from 12 measured ones, some of them on free surfaces. That failed our check, as it did no better between like cases than predicting no change. Against 10 measured levels of dangling bonds at Si and SiC under SiO₂, HSE06 was 0.58 eV off on average (28% of the gap). That failed our check, as it did no better between like cases than predicting no change. On Si its +1/0 levels were on average 0.31 eV too low (28%), and its 0/−1 levels 0.13 eV too high (12%). On SiC those of a C adatom over a second-layer C, which may not be the measured centre, were 2.01 eV too high (62%). Against 46 measured levels of main-group defects in bulk crystals, placed in the middle of such stacks' channels, HSE06 gave a value for 43, and was 0.13 eV off on average (7% of the gap). That missed our marks, but beat predicting no change between like cases. Against 24 measured levels of transition metals placed likewise, HSE06 was 0.18 eV off on average (13% of the gap). That passed our check. Against 9 measured levels in insulators, which are less surely assigned, HSE06 gave a value for 7, and was 0.54 eV off on average (8% of the insulator's calculated gap), mostly too low. That missed our marks, but beat predicting no change between like cases. Against 36 measured valence offsets at insulators, HSE06 was 0.73 eV off on average (36% of their size), mostly too low. That missed our marks, but beat predicting no change between like cases. HSE06's isotropic hyperfine couplings were a median of 22% from 9 measured ones. That missed our marks, but beat predicting no change between like cases. A 4×4 k-mesh moved r²SCAN's formation energies of seven defects by up to 0.03 eV (about 1%) in a stack on Si that is 12 Å wide, and a Si vacancy's by 0.18 eV (about 5%) in one of 11 Å. The search for forms had one round unless the method says two, and it can miss a lower one, above all in a glass. After one round, a harder search put some charge over 0.1 eV lower in r²SCAN in 18 of 70 random defects, by 0.55 eV on average (19% of those formation energies) and up to 1.3. After two, a third round did so in 8 of 50 others, by 0.47 eV on average (23% of those formation energies) and up to 1.0. A state with fewer than two unpaired electrons had our DFT code's light search for lower electronic states, and its standard one lowered none of 180 such states. In 139 defects, VASP's r²SCAN levels on the same structures differed by 0.02 eV on average (0.8% of the first layer's HSE06 gap). In 73 cases drawn at random, a wider search from another seed found a passivated form over 0.1 eV lower in r²SCAN for 21, by up to 3.44 eV (74% of its binding energy). In 69 cases, VASP's r²SCAN binding energy on the same structures differed by 0.03 eV on average (0.5%).", "notes": ["In HSE06's charge +1 the passivant isn't bonded to Ti237, as it is in the rest. A level between the two sorts moves the passivant, which may have a barrier.", "The lone interstitial: In HSE06's charge +1 it brings the new bonds Si75–H237 and Si84–H237. In HSE06's charge −1 it brings the new bond Si75–H237.", "With the passivant: In HSE06 these atoms have left their sites in the clean stack, by up to 2.0 Å: in charge +1, Ti237. The energies and levels of such a charge include that rearrangement.", "The interstitial H that some binding energies count from isn't at the named place in every charge. In HSE06 its charge −1 lies 7.4 Å into the Si."], "conventions": "Edges, levels and orbitals count from each functional's own valence edge of Si, where that layer comes nearest to the bare defect, though a lone interstitial inside that layer counts from the edge at its own place. A built-in field makes that edge vary with depth, which moves any energy that changes the charge. A binding energy is what it takes to remove the passivant, and a reaction energy is negative where passivation gives energy off. An energy at an edge or at mid-gap has the Fermi level there in Si, and each defect in its lowest held charge. Atoms keep their numbers in the clean stack, added ones follow those, and z runs across the layers. Each near atom is at its periodic image nearest the defect, so a bond may cross the cell's edge. An IAO charge is an atom's charge in our DFT code's intrinsic atomic orbitals.", "band_edges_eV": {"HSE06": {"Si": {"valence": 0.0, "conduction": 1.13}, "amorphous Si₄O₅N₂": {"valence": -2.5, "conduction": 3.5}}, "HISS": {"Si": {"valence": 0.0, "conduction": 1.41}, "amorphous Si₄O₅N₂": {"valence": -2.83, "conduction": 4.03}}, "TASK": {"Si": {"valence": 0.0, "conduction": 1.0}, "amorphous Si₄O₅N₂": {"valence": -2.38, "conduction": 4.24}}, "r²SCAN": {"Si": {"valence": 0.0, "conduction": 0.76}, "amorphous Si₄O₅N₂": {"valence": -2.11, "conduction": 2.93}}, "G₀W₀ from HSE06, in the bulk crystal, on HSE06's scale, with no like correction to the defect's levels": {"known_error": "G₀W₀'s edges aren't shown to be better than the hybrids'. It has no vertex terms or vibrations, its gap of Si is 1.41 eV, or 26% over the 1.12 measured at room temperature, and a start from r²SCAN made seven crystals' gaps 6 to 15% narrower.", "Si": {"valence": -0.55, "conduction": 0.86}}}, "binding_energy_eV": {"against a free H atom": {"with both in charge 0": {"HSE06": 2.13, "HISS": 2.38, "r²SCAN": 2.08}, "with both in charge −1": {"HSE06": 2.07, "HISS": 1.93, "r²SCAN": 2.21}, "at the valence edge": {"HSE06": 2.27, "HISS": 2.38, "r²SCAN": 2.13}, "at mid-gap": {"HSE06": 2.13, "HISS": 2.38, "r²SCAN": 2.08}, "at the conduction edge": {"HSE06": 2.07, "HISS": 1.93, "r²SCAN": 2.2}}, "against interstitial H, as found at one place 5.5 Å into the Si": {"at the valence edge, where HSE06 gives that the charge +1": {"HSE06": 0.71, "r²SCAN": 0.71}, "at mid-gap, where HSE06 gives that the charge +1": {"HSE06": 1.14, "r²SCAN": 1.04}, "at the conduction edge, where HSE06 gives that the charge −1": {"HSE06": 1.05, "r²SCAN": 1.22}}}, "reaction_energy_at_mid-gap_eV": {"exchanging atoms with H₂ molecules": {"HSE06": 0.13, "HISS": -0.12, "r²SCAN": 0.25}}, "effect on the gap of Si": {"bare, it has a deep level in the gap; with the passivant, it has a deep level in the gap": ["HSE06", "HISS", "TASK"], "bare, it is neutral across the gap; with the passivant, it has a deep level in the gap": ["r²SCAN"]}, "lowest_held_charges_as_the_Fermi_level_rises_through_that_gap": {"bare": {"HSE06": ["0", "−1"], "HISS": ["0", "−1"], "TASK": ["0", "−1"], "r²SCAN": ["0"]}, "passivated": {"HSE06": ["+1", "0", "−1"], "HISS": ["0", "−1"], "TASK": ["0", "−1"], "r²SCAN": ["+1", "0", "−1"]}}, "charge_transition_levels_eV": {"bare": {"0/−1": {"HSE06": 0.87, "HISS": 0.87, "TASK": 0.85, "r²SCAN": 0.76}}, "passivated": {"+1/0": {"HSE06": 0.14, "HISS": -0.05, "TASK": -0.02, "r²SCAN": 0.05}, "0/−1": {"HSE06": 0.93, "HISS": 1.32, "TASK": 0.73, "r²SCAN": 0.64}}}, "agreement_of_the_functionals": {"spread_of_the_binding_energy_at_mid-gap": "0.30 eV, or 14% of HSE06's binding energy", "all_give_the_reaction_with_the_elements_one_sign": false}, "bare_at_mid-gap_in_HSE06": [{"charge": "0", "net_spin_moment_mu_B": 0, "atoms": [{"atom": "Ti237", "bonds_angstrom": {"H119": 2.135, "Si104": 2.49, "Si102": 2.495, "Si82": 2.507, "Si84": 2.698}, "iao_charge": 0.91}], "new_bonds_angstrom": {"Si82–Ti237": 2.51, "Si84–Ti237": 2.7, "Si102–Ti237": 2.49, "Si104–Ti237": 2.49, "H119–Ti237": 2.14}, "largest_move_of_a_host_atom_angstrom": {"within 5 Å": 3.61, "beyond": 0.12}, "localised_orbitals": [{"eV": 1.39, "spin": "both", "filling": 0.0, "share_on_the_near_atoms": 0.69, "largest_shares": {"Ti237": 0.38}}, {"eV": 1.59, "spin": "both", "filling": 0.0, "share_on_the_near_atoms": 0.53, "largest_shares": {"Ti237": 0.28}}, {"eV": 1.73, "spin": "both", "filling": 0.0, "share_on_the_near_atoms": 0.66, "largest_shares": {"Ti237": 0.36}}], "included_correction_for_periodic_images_eV": 0.0}], "passivated_in_HSE06": [{"charge": "+1", "net_spin_moment_mu_B": 0, "atoms": [{"atom": "Ti237", "bonds_angstrom": {"Si84": 2.493, "Si82": 2.509, "Si102": 2.541, "Si95": 2.563, "Si75": 2.627, "Si74": 2.701, "Si86": 2.939, "Si83": 3.098, "Si66": 3.109}, "iao_charge": 0.78}, {"atom": "H238", "bonds_angstrom": {"Si104": 1.484}, "iao_charge": -0.07}], "new_bonds_angstrom": {"Si66–Ti237": 3.11, "Si74–Ti237": 2.7, "Si75–Ti237": 2.63, "Si82–Ti237": 2.51, "Si83–Ti237": 3.1, "Si84–Ti237": 2.49, "Si86–Ti237": 2.94, "Si95–Ti237": 2.56, "Si102–Ti237": 2.54, "Si104–H238": 1.48}, "largest_move_of_a_host_atom_angstrom": {"within 5 Å": 0.19, "beyond": 0.09}, "localised_orbitals": [{"eV": 0.72, "spin": "both", "filling": 0.0, "share_on_the_near_atoms": 0.71, "largest_shares": {"Ti237": 0.38}}, {"eV": 0.83, "spin": "both", "filling": 0.0, "share_on_the_near_atoms": 0.69, "largest_shares": {"Ti237": 0.38}}, {"eV": 1.24, "spin": "both", "filling": 0.0, "share_on_the_near_atoms": 0.47, "largest_shares": {"Ti237": 0.22}}], "included_correction_for_periodic_images_eV": 0.06}, {"charge": "0", "net_spin_moment_mu_B": 1, "atoms": [{"atom": "Ti237", "bonds_angstrom": {"H238": 1.832, "Si84": 2.519, "Si82": 2.524, "Si104": 2.566}, "bond_angles_degrees": [72.9, 98.7, 105.3, 105.5, 126.9, 127.5], "iao_charge": 0.88}, {"atom": "H238", "bonds_angstrom": {"Si102": 1.589, "Ti237": 1.832}, "bond_angles_degrees": [101.3], "iao_charge": -0.11}], "new_bonds_angstrom": {"Si82–Ti237": 2.52, "Si84–Ti237": 2.52, "Si102–H238": 1.59, "Si104–Ti237": 2.57, "Ti237–H238": 1.83}, "largest_move_of_a_host_atom_angstrom": {"within 5 Å": 0.41, "beyond": 0.08}, "hirshfeld_spins": {"Ti237": 0.85}, "hyperfine_couplings_MHz": [{"atom": "Si95", "isotope": "Si-29", "isotropic": -52.9, "principal_values": [-65.5, -46.7, -46.4]}, {"atom": "Si97", "isotope": "Si-29", "isotropic": -39.9, "principal_values": [-44.0, -39.0, -36.7]}, {"atom": "H238", "isotope": "H-1", "isotropic": 11.0, "principal_values": [-4.6, 3.2, 34.4]}, {"atom": "Ti237", "isotope": "Ti-47", "isotropic": 9.8, "principal_values": [-1.8, 0.6, 30.6]}], "localised_orbitals": [{"eV": -0.4, "spin": "up", "filling": 1.0, "share_on_the_near_atoms": 0.55, "largest_shares": {"Ti237": 0.31, "Si95": 0.05}}, {"eV": 1.38, "spin": "up", "filling": 0.0, "share_on_the_near_atoms": 0.54, "largest_shares": {"Ti237": 0.3}}, {"eV": 1.54, "spin": "up", "filling": 0.0, "share_on_the_near_atoms": 0.51, "largest_shares": {"Ti237": 0.26, "Si82": 0.04}}, {"eV": 1.56, "spin": "down", "filling": 0.0, "share_on_the_near_atoms": 0.54, "largest_shares": {"Ti237": 0.2, "Si102": 0.07, "Si95": 0.05, "H238": 0.05}}], "included_correction_for_periodic_images_eV": 0.0, "near_atoms_angstrom": {"H238": [-0.01, -0.21, 0.89], "Ti237": [0.01, 0.21, -0.89], "Si102": [0.07, -1.8, 0.83], "Si104": [0.11, 2.42, 0.41], "Si84": [2.04, 0.53, -2.35], "Si82": [-1.97, 0.45, -2.44], "Si95": [0.02, -3.28, -1.08], "O207": [1.7, 1.07, 2.83], "Si110": [-2.08, -2.27, 1.66], "Si111": [2.21, -2.33, 1.64], "Si112": [-1.88, 2.71, 1.64], "Si113": [1.9, 2.48, 1.94], "O224": [-2.33, -1.24, 2.91], "Si91": [-3.82, 0.38, -0.99], "Si96": [3.9, 0.6, -0.85], "O223": [-0.24, -0.38, 4.17], "Si160": [0.77, 0.89, 4.17], "Si75": [1.94, -1.35, -3.8], "Si74": [-1.97, -1.48, -3.79]}}, {"charge": "−1", "net_spin_moment_mu_B": 0, "atoms": [{"atom": "Ti237", "bonds_angstrom": {"H238": 1.706, "Si102": 2.529, "Si84": 2.534}, "bond_angles_degrees": [111.6, 117.6, 130.7], "iao_charge": 0.81}, {"atom": "H238", "bonds_angstrom": {"Ti237": 1.706}, "iao_charge": -0.16}], "new_bonds_angstrom": {"Si84–Ti237": 2.53, "Si102–Ti237": 2.53, "Ti237–H238": 1.71}, "largest_move_of_a_host_atom_angstrom": {"within 5 Å": 0.21, "beyond": 0.1}, "localised_orbitals": [{"eV": -0.01, "spin": "both", "filling": 1.0, "share_on_the_near_atoms": 0.64, "largest_shares": {"Ti237": 0.28, "Si82": 0.12, "Si74": 0.08, "H238": 0.06}}], "included_correction_for_periodic_images_eV": 0.05}], "hydrogen's_vibrations_in_r²SCAN": {"charge": "0", "harmonic_modes_of_its_H_with_all_other_atoms_held_per_cm": [592, 1319, 1423], "their_zero_point_energy_eV": {"H": 0.207, "D": 0.146}}, "higher_forms_with_the_passivant": {"charge +1": {"HSE06": [{"eV_higher": 0.06, "net_spin_moment_mu_B": 0, "new_bonds_angstrom": {"Si82–Ti237": 2.49, "Si84–Ti237": 2.46, "Si102–H238": 1.58, "Si104–Ti237": 2.71, "Ti237–H238": 1.86}}], "r²SCAN": [{"eV_higher": 0.08, "net_spin_moment_mu_B": 0, "new_bonds_angstrom": {"Si82–Ti237": 2.49, "Si84–Ti237": 2.47, "Si102–H238": 1.58, "Si104–Ti237": 2.72, "Ti237–H238": 1.86}}, {"eV_higher": 0.14, "net_spin_moment_mu_B": 0, "new_bonds_angstrom": {"Si75–Ti237": 3.07, "Si82–Ti237": 2.48, "Si84–Ti237": 2.47, "Si95–Ti237": 2.88, "Si102–Ti237": 2.48, "Si104–H238": 1.54, "Ti237–H238": 2.07}}, {"eV_higher": 0.19, "net_spin_moment_mu_B": 0, "new_bonds_angstrom": {"Si82–Ti237": 2.48, "Si102–Ti237": 2.5, "Si104–H238": 1.61, "Si112–Ti237": 3.11, "Ti237–H238": 1.81}}, {"eV_higher": 0.37, "net_spin_moment_mu_B": 0, "new_bonds_angstrom": {"Si82–Ti237": 2.47, "Si102–H238": 1.63, "Si104–Ti237": 2.45, "Ti237–H238": 1.81}}, {"eV_higher": 0.81, "net_spin_moment_mu_B": 0, "new_bonds_angstrom": {"Si82–Ti237": 2.5, "Si84–Ti237": 2.71, "Si102–Ti237": 2.49, "Si104–Ti237": 2.5, "H119–Ti237": 2.16, "O207–H238": 0.98}}]}, "charge 0": {"HSE06": [{"eV_higher": 0.12, "net_spin_moment_mu_B": 1, "new_bonds_angstrom": {"Si68–Ti237": 3.04, "Si76–Ti237": 2.65, "Si77–Ti237": 2.62, "Si82–Ti237": 2.55, "Si84–Ti237": 2.48, "Si85–Ti237": 2.95, "Si87–Ti237": 2.88, "Si97–Ti237": 2.63, "Si102–H238": 1.49, "Si104–Ti237": 2.5}}], "r²SCAN": [{"eV_higher": 0.08, "net_spin_moment_mu_B": 1, "new_bonds_angstrom": {"Si68–Ti237": 3.03, "Si76–Ti237": 2.63, "Si77–Ti237": 2.61, "Si82–Ti237": 2.55, "Si84–Ti237": 2.48, "Si85–Ti237": 2.94, "Si87–Ti237": 2.87, "Si97–Ti237": 2.62, "Si102–H238": 1.49, "Si104–Ti237": 2.51}}, {"eV_higher": 0.17, "net_spin_moment_mu_B": 1, "new_bonds_angstrom": {"Si82–Ti237": 2.54, "Si84–Ti237": 2.73, "Si102–Ti237": 2.56, "Si104–H119": 1.51, "Si104–Ti237": 2.69, "Si112–H238": 1.55, "Ti237–H238": 2.09}, "broken_bonds_angstrom": {"Si112–H119": 2.61}}, {"eV_higher": 0.21, "net_spin_moment_mu_B": 1, "new_bonds_angstrom": {"Si66–Ti237": 3.1, "Si74–Ti237": 2.72, "Si75–Ti237": 2.61, "Si82–Ti237": 2.55, "Si83–Ti237": 3.09, "Si84–Ti237": 2.48, "Si86–Ti237": 2.87, "Si95–Ti237": 2.55, "Si102–Ti237": 2.56, "Si104–H238": 1.48}}, {"eV_higher": 0.24, "net_spin_moment_mu_B": 1, "new_bonds_angstrom": {"Si82–Ti237": 2.52, "Si84–Ti237": 2.51, "Si102–Ti237": 2.54, "Si104–H238": 1.69, "Ti237–H238": 1.78}}, {"eV_higher": 0.32, "net_spin_moment_mu_B": 1, "new_bonds_angstrom": {"Si82–Ti237": 2.46, "Si84–Ti237": 2.83, "Si102–H238": 1.61, "Si104–Ti237": 2.47, "Ti237–H238": 1.83}}, {"eV_higher": 0.46, "net_spin_moment_mu_B": 1, "new_bonds_angstrom": {"Si82–Ti237": 2.89, "Si84–Ti237": 2.43, "Si96–Ti237": 3.09, "Si102–H238": 1.59, "Si104–Ti237": 2.53, "Ti237–H238": 1.85}}, {"eV_higher": 1.18, "net_spin_moment_mu_B": 1, "new_bonds_angstrom": {"Si82–Ti237": 2.54, "Si84–Ti237": 2.63, "Si102–Ti237": 2.49, "Si104–Ti237": 2.52, "H119–Ti237": 2.27, "O207–H238": 0.98}}]}, "charge −1": {"HSE06": [{"eV_higher": 0.06, "net_spin_moment_mu_B": 2, "new_bonds_angstrom": {"Si82–Ti237": 2.54, "Si84–Ti237": 2.52, "Si102–H238": 1.6, "Si104–Ti237": 2.54, "Ti237–H238": 1.84}}], "r²SCAN": [{"eV_higher": 0.04, "net_spin_moment_mu_B": 0, "new_bonds_angstrom": {"Si84–Ti237": 2.52, "Si104–Ti237": 2.53, "Ti237–H238": 1.72}}, {"eV_higher": 0.1, "net_spin_moment_mu_B": 0, "new_bonds_angstrom": {"Si82–Ti237": 2.54, "Si84–Ti237": 2.57, "Si104–Ti237": 2.45, "Ti237–H238": 1.74}}, {"eV_higher": 0.11, "net_spin_moment_mu_B": 2, "new_bonds_angstrom": {"Si82–Ti237": 2.53, "Si84–Ti237": 2.52, "Si102–H238": 1.61, "Si104–Ti237": 2.53, "Ti237–H238": 1.84}}, {"eV_higher": 0.48, "net_spin_moment_mu_B": 2, "new_bonds_angstrom": {"Si82–H238": 1.64, "Si84–Ti237": 2.5, "Si102–Ti237": 2.5, "Si104–Ti237": 2.53, "Ti237–H238": 1.78}}, {"eV_higher": 0.66, "net_spin_moment_mu_B": 0, "new_bonds_angstrom": {"Si66–Ti237": 2.99, "Si74–Ti237": 2.64, "Si75–Ti237": 2.58, "Si82–Ti237": 2.55, "Si83–Ti237": 3.05, "Si84–Ti237": 2.46, "Si86–Ti237": 2.78, "Si95–Ti237": 2.49, "Si102–Ti237": 2.61, "Si104–H238": 1.48}}]}}, "charges_tried_and_not_held_with_the_passivant": {"r²SCAN": {"+2": "a hole lay in the stack's own filled states, wholly or in part", "−2": "an electron lay in the stack's own empty states, wholly or in part", "−4": "an electron lay in the stack's own empty states, wholly or in part"}}, "run_times": ["r²SCAN relaxation in our DFT code, 33 runs (236 to 237 atoms): 60 to 641 s each on 16 vCPUs (AMD EPYC, AMD EPYC 9755, AMD EPYC 9R45, Intel Xeon, Intel Xeon 6975P-C).", "search of the defect's forms with the learned potential PET-MAD, 6 runs (236 to 237 atoms): 223 to 658 s each on 16 vCPUs (AMD EPYC, Intel Xeon).", "r²SCAN single point with a search for lower states in our DFT code, 4 runs (236 to 237 atoms): 93 to 255 s each on 16 vCPUs (AMD EPYC, Intel Xeon).", "r²SCAN rough single points on the proposed forms in our DFT code, 20 runs (236 to 237 atoms): 53 to 181 s each on 16 vCPUs (AMD EPYC, AMD EPYC 9755, Intel Xeon, Intel Xeon 6975P-C).", "r²SCAN relaxation in our DFT code, 121 runs (236 to 237 atoms): 11 to 43 s each on one H100.", "relaxations with a learned potential, and not DFT, 22 runs (236 to 237 atoms): 5 to 14 s each on one shared H100.", "r²SCAN single point with a search for lower states in our DFT code, 13 runs (236 to 237 atoms): 13 to 35 s each on one H100.", "HSE06 relaxation in our DFT code, 4 runs (236 to 237 atoms): 244 to 1,183 s each on 16 vCPUs (AMD EPYC, Intel Xeon).", "HSE06 single point with a search for lower states in our DFT code (236 atoms): 29 s on one H200.", "HSE06 relaxation in our DFT code, 11 runs (236 to 237 atoms): 16 to 39 s each on one H100.", "HSE06 single point with a search for lower states in our DFT code, 5 runs (236 to 237 atoms): 34 to 53 s each on one H100.", "HISS single point with a search for lower states in our DFT code, 5 runs (236 to 237 atoms): 56 to 92 s each on one H100.", "HISS single point with a search for lower states in our DFT code (236 atoms): 48 s on one H200.", "TASK single point with a search for lower states in our DFT code, 5 runs (236 to 237 atoms): 15 to 21 s each on one H100.", "TASK single point with a search for lower states in our DFT code (236 atoms): 90 s on 16 vCPUs (AMD EPYC).", "r²SCAN displacements of hydrogen in our DFT code (237 atoms): 559 s on 16 vCPUs (AMD EPYC 9755).", "HSE06 single point with a search for lower states in our DFT code, 3 runs (237 atoms): 713 to 1,080 s each on 32 vCPUs (Intel Xeon)."]}